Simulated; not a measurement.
{"formula": "Ta2PtAl", "space_group": "Immm", "property": "Bader charges", "method": {"name": "r²SCAN, with Bader's analysis of the density", "program": "our DFT code", "known_error": "In our tests on over 100 crystals, our DFT code's and VASP's mean charges of an element differed by 0.01 e in the median, and by about 0.3 e at most, in perchlorates, where our DFT code's match a calculation with all the electrons."}, "notes": ["A Bader charge is not an oxidation state: in a salt it's usually smaller, and in an alloy it also counts how the atoms share the space.", "Our own script averages the atoms' charges, and gives any maximum of the density on a bond between two like atoms of a non-metal or metalloid to those atoms.", "Electrons between the atoms, as in an electride, count as an atom's unless the density has a maximum there.", "The values leave out spin–orbit coupling."], "values": {"mean_charges_e": {"Ta": 0.54, "Pt": -2.29, "Al": 1.22}, "mean_basin_volumes_Å3": {"Ta": 15.7, "Pt": 24.3, "Al": 8.9}}, "structure": {"cell": {"a": 3.448, "b": 4.196, "c": 8.941}, "sites": [["Ta", "4i", 0, 0, 0.2469], ["Pt", "2b", 0, 0.5, 0.5], ["Al", "2d", 0.5, 0, 0.5]], "relaxed_in": "r²SCAN", "starting_structure": "a calculated one from the Alexandria database"}, "ground_state": {"method": "r²SCAN", "program": "our DFT code", "energy_above_hull_meV_per_atom": 86, "magnetic_order": "none"}, "run_times": {"this_property": ["Our DFT code, r²SCAN single point with Bader charges (4 atoms, 3,200 k-points): 25 s on 4 vCPUs (AMD EPYC)."]}}